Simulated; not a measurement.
{"formula": "La2Ir2O7", "space_group": "Fd-3m", "property": "altermagnetism and spin splitting", "method": {"name": "r²SCAN", "program": "dft", "known_error": "Its classing of a given order agreed with a second analysis for all 137 antiferromagnets in our tests, so it is as sure as the calculated order and structure."}, "notes": ["These values belong to the calculated collinear order, which may well not be the real one, and another order would have others.", "The values leave out spin–orbit coupling.", "The remaining notes are on the crystal's structure and ground state.", "Without a U, r²SCAN can turn an insulating oxide or halide with moments into a metal.", "r²SCAN can give a metal moments that are too large, or that the real one lacks, and can choose the wrong order."], "caution": "The crystal's structure or ground state is in some doubt; see the notes after the results.", "values": {"is_altermagnet": false, "largest_spin_moment_within_a_sphere_μB": 0.35}, "structure": {"origin_choice": 2, "cell": {"a": 10.495}, "sites": [["La", "16c", 0, 0, 0], ["Ir", "16d", 0.5, 0.5, 0.5], ["O", "8a", 0.125, 0.125, 0.125], ["O", "48f", 0.4214, 0.125, 0.125]], "relaxed_in": "r²SCAN", "starting_structure": "a calculated one from the Alexandria database"}, "ground_state": {"method": "r²SCAN", "program": "dft", "energy_above_hull_meV_per_atom": 22, "magnetic_order": "antiferromagnetic", "kind_of_order_is_decided_in_this_method": false}, "notes_on_the_results": {"notes": ["In the calculated order, spins are opposed in 1/3 of the Ir–Ir pairs at 3.71 Å. The real crystal's pattern can be another.", "It isn't an altermagnet, since a translation takes one spin's atoms to the other's, which makes the two spins' bands the same at every k-point. None of the orders that were searched is one.", "The remaining notes are on the crystal's structure and ground state.", "The magnetic order is undecided, since the lowest states are too close to rank with confidence.", "The moments vanish in a run with spin–orbit coupling, so the magnetic order that is given may exist only without it."]}}